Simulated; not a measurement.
{"series": "Exchange of hydroxide, oxide or water for L, with a charge of 0, to give Sb(V) with 3 × L, at a net charge of −1", "what_changes": "the ligand L", "about": "These values are gathered from the members' own records, and the series may have further members that aren't given here. A pair of members is compared in the methods that have both. The methods disagree on it if two put it in opposite orders, each by more than any stated margin, and it's otherwise too close to tell if one is within that margin. Signs are counted likewise. A percentage is null where the mean size is within the margin. Agreement between methods doesn't show that they're right.", "quantities": [{"quantity": "log₁₀ K of exchange, with 12 outer waters", "methods_and_checks": ["Single points in def2-TZVPD and SMD water, with any CCSD(T) in a local approximation (DLPNO) and near its basis limit, on B3LYP-D4's structures and vibrations of the lowest forms that a learned potential proposed, at 25 °C. Any CCSD(T) has ωB97M-V's outer waters. All methods share their arrangements, which scatter by about 6 kJ/mol a solute, so small differences between members may be chance. We found too few measured constants of this sort to check it. As a rough guide, this is the check of our binding constants. Against 553 binding constants that were measured, or follow from measured constants, ωB97M-V's values with 12 outer waters were 2.5 powers of ten off on average (50% of their mean size), with a mean error of +1.8."], "members": [{"member": "fluoride, as HF", "note": "[SbF₂(OH)₄]⁻ + HF ⇌ [SbF₃(OH)₃]⁻ + H₂O.", "ωB97M-V": 3.5, "PBE0-D3(BJ)": 3.1, "r²SCAN-D4": 2.3, "CCSD(T)": 3.1}, {"member": "peroxide, as H₂O₂", "note": "[Sb(HO₂)₂(OH)₄]⁻ + H₂O₂ ⇌ [Sb(HO₂)₃(OH)₃]⁻ + H₂O.", "ωB97M-V": -1.2, "PBE0-D3(BJ)": -1.7, "r²SCAN-D4": -1.0, "CCSD(T)": -1.0}], "agreement": {"margin": 0.5, "all methods": {"on_each_member's_sign": {"agree": 2, "disagree": 0}, "on_each_pair's_order": {"agree": 1, "disagree": 0}}, "PBE0-D3(BJ) against ωB97M-V": {"on_each_member's_sign": {"agree": 2, "disagree": 0}, "on_each_pair's_order": {"agree": 1, "disagree": 0}, "mean_difference": -0.45, "mean_absolute_difference_as_percent_of_the_mean_size": 19.1, "mean_absolute_difference_in_changes_between_members_as_percent_of_their_mean_size": 2.1}, "r²SCAN-D4 against ωB97M-V": {"on_each_member's_sign": {"agree": 2, "disagree": 0}, "on_each_pair's_order": {"agree": 1, "disagree": 0}, "mean_difference": -0.5, "mean_absolute_difference_as_percent_of_the_mean_size": 29.8, "mean_absolute_difference_in_changes_between_members_as_percent_of_their_mean_size": 29.8}, "CCSD(T) against ωB97M-V": {"on_each_member's_sign": {"agree": 2, "disagree": 0}, "on_each_pair's_order": {"agree": 1, "disagree": 0}, "mean_difference": -0.1, "mean_absolute_difference_as_percent_of_the_mean_size": 12.8, "mean_absolute_difference_in_changes_between_members_as_percent_of_their_mean_size": 12.8}}}, {"quantity": "log₁₀ K of exchange, with no outer waters", "methods_and_checks": ["Single points in def2-TZVPD and SMD water, with any CCSD(T) in a local approximation (DLPNO) and near its basis limit, on B3LYP-D4's structures and vibrations of the lowest forms that a learned potential proposed, at 25 °C. Each species' form was chosen by ωB97M-V, allowing for outer waters, and so needn't be its lowest without them, or in another method. We found too few measured constants of this sort to check it. As a rough guide, this is the check of our binding constants. Against 553 binding constants that were measured, or follow from measured constants, ωB97M-V's values with no outer waters were 9.3 powers of ten off on average (185% of their mean size), with a mean error of +9.3."], "members": [{"member": "fluoride, as HF", "note": "[SbF₂(OH)₄]⁻ + HF ⇌ [SbF₃(OH)₃]⁻ + H₂O.", "ωB97M-V": 6.5, "PBE0-D3(BJ)": 6.3, "r²SCAN-D4": 6.9, "LC-ωPBE-D3(BJ)": 6.8, "CCSD(T)": 6.2}, {"member": "peroxide, as H₂O₂", "note": "[Sb(HO₂)₂(OH)₄]⁻ + H₂O₂ ⇌ [Sb(HO₂)₃(OH)₃]⁻ + H₂O.", "ωB97M-V": -1.9, "PBE0-D3(BJ)": -1.9, "r²SCAN-D4": -1.0, "LC-ωPBE-D3(BJ)": -2.4, "CCSD(T)": -1.8}], "agreement": {"margin": 0.5, "all methods": {"on_each_member's_sign": {"agree": 2, "disagree": 0}, "on_each_pair's_order": {"agree": 1, "disagree": 0}}, "PBE0-D3(BJ) against ωB97M-V": {"on_each_member's_sign": {"agree": 2, "disagree": 0}, "on_each_pair's_order": {"agree": 1, "disagree": 0}, "mean_difference": -0.1, "mean_absolute_difference_as_percent_of_the_mean_size": 2.4, "mean_absolute_difference_in_changes_between_members_as_percent_of_their_mean_size": 2.4}, "r²SCAN-D4 against ωB97M-V": {"on_each_member's_sign": {"agree": 2, "disagree": 0}, "on_each_pair's_order": {"agree": 1, "disagree": 0}, "mean_difference": 0.65, "mean_absolute_difference_as_percent_of_the_mean_size": 15.5, "mean_absolute_difference_in_changes_between_members_as_percent_of_their_mean_size": 6.0}, "LC-ωPBE-D3(BJ) against ωB97M-V": {"on_each_member's_sign": {"agree": 2, "disagree": 0}, "on_each_pair's_order": {"agree": 1, "disagree": 0}, "mean_difference": -0.1, "mean_absolute_difference_as_percent_of_the_mean_size": 9.5, "mean_absolute_difference_in_changes_between_members_as_percent_of_their_mean_size": 9.5}, "CCSD(T) against ωB97M-V": {"on_each_member's_sign": {"agree": 2, "disagree": 0}, "on_each_pair's_order": {"agree": 1, "disagree": 0}, "mean_difference": -0.1, "mean_absolute_difference_as_percent_of_the_mean_size": 4.8, "mean_absolute_difference_in_changes_between_members_as_percent_of_their_mean_size": 4.8}}}, {"quantity": "the product's shortest bond from the centre to that ligand, in Å", "methods_and_checks": ["B3LYP-D4 in C-PCM water, with no outer waters. Each species' form was chosen by ωB97M-V, allowing for outer waters, and so needn't be its lowest without them, or in another method."], "members": [{"member": "fluoride, as HF", "note": "In [SbF₃(OH)₃]⁻.", "B3LYP-D4": 1.971}, {"member": "peroxide, as H₂O₂", "note": "In [Sb(HO₂)₃(OH)₃]⁻.", "B3LYP-D4": 2.058}]}]}